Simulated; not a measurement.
{"formula": "Li4SrN2", "space_group": "I4_1/amd", "property": "Seebeck coefficient against doping and temperature", "of": {"carriers": "holes"}, "method": {"name": "Boltzmann equation at a constant relaxation time, on HSE06's bands with spin–orbit coupling, as our own script fitted them to its levels and r²SCAN's", "program": "The DFT code and BoltzTraP2 26.3.1", "known_error": "In our only tests with gaps over 1 eV in r²SCAN, on three oxides and TiCoSb, whose gaps reach 2.2 eV, it fell short of all 14 measured coefficients, typically by a third. Our checks add no k-points between the lines that a note describes, so a value can occasionally be off by several times what they show, above all where many bands cross near an edge, as in a supercell."}, "notes": ["Each mass is that of one parabolic band with as many holes and the same conductivity or Seebeck coefficient.", "While one sign of carrier conducts, the coefficient depends on how the relaxation time changes with energy, and not on its length. The second set of values has scattering in proportion to the density of states, which in doped crystals missed measurements by more, nearly always falling short, and sometimes had the wrong sign.", "Doping only moves the Fermi level in the static crystal's bands, which is crude at 10²¹ per cm³. Phonon drag and polarons are left out, and whether the crystal can be so doped or so heated isn't calculated.", "The remaining notes are on the crystal's structure and ground state.", "The gap in r²SCAN is typically 20 to 30% too narrow, by our tests."], "caution": "Some of these results are doubtful; see the notes after them.", "structure": {"origin_choice": 2, "cell": {"a": 3.797, "c": 26.859}, "sites": [["Li", "8e", 0, 0.25, 0.3029], ["Li", "8e", 0, 0.25, 0.7711], ["Sr", "4a", 0, 0.75, 0.125], ["N", "8e", 0, 0.25, 0.0567]], "relaxed_in": "r²SCAN", "starting_structure": "a calculated one from the Materials Project"}, "values": {"net_doping_per_cm3": [1e+18, 1e+19, 1e+20, 1e+21], "seebeck_coefficient_microvolt_per_K": {"300 K": [688, 489, 291, 101], "600 K": [767, 569, 371, 182], "900 K": [823, 625, 427, 234]}, "seebeck_coefficient_with_scattering_by_density_of_states_microvolt_per_K": {"300 K": [673, 474, 275, 71], "600 K": [725, 526, 328, 128], "900 K": [763, 573, 375, 179]}, "seebeck_coefficient_by_axis_microvolt_per_K": {"a": {"300 K": [687, 489, 290, 99], "600 K": [760, 562, 364, 173], "900 K": [810, 611, 413, 219]}, "c": {"300 K": [null, null, null, null], "600 K": [null, null, null, null], "900 K": [null, null, null, null]}}, "conductivity_over_relaxation_time_1e18_per_ohm_m_s": {"300 K": [0.0071, 0.071, 0.71, 6.3], "600 K": [0.0052, 0.051, 0.51, 4.5], "900 K": [0.0037, 0.036, 0.36, 3.3]}, "conductivity_over_relaxation_time_by_axis_1e18_per_ohm_m_s": {"a": {"300 K": [0.011, 0.11, 1.1, 9.3], "600 K": [0.0075, 0.075, 0.74, 6.5], "900 K": [0.0051, 0.051, 0.5, 4.5]}, "c": {"300 K": [null, null, null, null], "600 K": [null, null, null, null], "900 K": [null, null, null, null]}}, "fermi_level_below_the_valence_band_top_eV": {"300 K": [-0.16, -0.1, -0.03, 0.05], "600 K": [-0.36, -0.24, -0.12, 0.01], "900 K": [-0.6, -0.42, -0.24, -0.05]}, "conductivity_mass_in_electron_masses": {"300 K": [3.9, 3.9, 4.0, 4.5], "600 K": [5.5, 5.5, 5.5, 6.3], "900 K": [7.7, 7.7, 7.8, 8.5]}, "seebeck_mass_in_electron_masses": {"300 K": [4.5, 4.5, 4.4, 3.6], "600 K": [4.2, 4.2, 4.2, 4.1], "900 K": [4.3, 4.3, 4.3, 4.3]}, "highest_power_factor_over_relaxation_time_1e10_W_per_m_K2_s": {"300 K": 8.2, "600 K": 15, "900 K": 18}, "doping_at_that_power_factor_per_cm3": {"300 K": 4e+20, "600 K": 1e+21, "900 K": 1e+21}, "seebeck_coefficient_at_that_power_factor_microvolt_per_K": {"300 K": 176, "600 K": 182, "900 K": 234}, "gap_of_these_bands_eV": 1.83}, "ground_state": {"method": "r²SCAN", "program": "dft", "energy_above_hull_meV_per_atom": 0, "magnetic_order": "none"}, "notes_on_the_results": {"notes": ["The bands are r²SCAN's, corrected by a fit to HSE06's own levels at 41 k-points. Near the edges the fit misses a point that is left out of it by about 4 meV, on average.", "The bands have a gap of 1.83 eV, against a gap of 1.33 eV in r²SCAN with spin–orbit coupling.", "The sums count the calculated bands' states within 1.2 eV of the band edges, with BoltzTraP2's limit on the Fermi function's argument (fd._FD_XMAX) set to 60. For the second set, our script finds the mean squared velocity at each energy in bins of 0.005 meV, on up to eight randomly shifted k-meshes.", "BoltzTraP2 interpolated the bands from 355 k-points that symmetry leaves distinct, and misses further points near the edges by about 1 meV. The crystal's lattice planes lie up to 13.4 Å apart, so each k-point near a band edge was put on a line of 16 across the zone, at right angles to those planes. As a check, the sums were repeated with lines of half as many, and with a Fourier series that is smoother from one line to the next, each time with other random shifts. That changes the given tables of Seebeck coefficients and conductivities by 2% or less, with a coefficient's size taken as at least 86 μV/K and at most 500. Any that it changes by over 5%, or doesn't give, is null, as is an axis's coefficient wherever its conductivity is. So is any mass or power factor that rests on one, or itself changes by over 10%, or whose best doping isn't settled. The values along an axis are null wherever it conducts under 2% as well as the best, since the fit's errors of a few meV can exceed the bands' own dispersion along it.", "The values without an axis are for grains of all orientations side by side. It can conduct under 5% as well along c as it does at best, so the coefficient there is of little use.", "The highest power factor is sought among the dopings of 10¹⁷ to 10²¹ per cm³ that give the coefficient the carriers' own sign, and leave the Fermi level within 0.5 eV of the gap. At 600 and 900 K it is still rising at one of those limits."]}, "run_times": {"this_property": ["r²SCAN+SOC single point with band energies, 4 runs (14 atoms, 49 k-points): from 7 s (bands at 16 k-points) to 17 s (bands at 75 k-points) on 16 vCPUs (Intel Xeon), summing to 42 s.", "r²SCAN+SOC single point with band energies (14 atoms, 49 k-points, bands at 4 k-points): 15 s on 4 vCPUs (Intel Xeon).", "Gaussian-process model of a hybrid's correction to the bands, 3 runs: 1 to 2 s each on 4 vCPUs (AMD EPYC), summing to 4 s.", "HSE06+SOC single point with band energies, 2 runs (14 atoms, 49 k-points, light settings): 76 s (bands at 13 k-points) and 87 s (bands at 18 k-points) on 16 vCPUs (Intel Xeon).", "r²SCAN+SOC single point with band energies, 2 runs (14 atoms, 49 k-points, bands at 140 k-points): 53 to 57 s each on 16 vCPUs (Intel Xeon).", "BoltzTraP2, band interpolation and Boltzmann transport, 3 runs (14 atoms, 14 bands): from 21 s (195 irreducible k-points) to 31 s (355 irreducible k-points) on 4 vCPUs (AMD EPYC), summing to 82 s.", "Together these used 91 vCPU-minutes."]}}